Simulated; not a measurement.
{"formula": "Sr3CaHf4O12", "space_group": "Pm", "property": "elastic stiffness", "method": {"name": "r²SCAN, from the stresses under strains of about 1% with the atoms relaxed, at 0 K", "program": "dft", "known_error": "In our tests of r²SCAN on semiconductors and insulators without moments, the bulk modulus was typically 6% from the measured one (167 crystals), and the shear modulus 4%, mostly too high (57)."}, "notes": ["The constants are the independent ones, in Voigt's notation, with x along a and y in the plane of a and b.", "The first three moduli are a polycrystal's, as Hill's means of Reuss's and Voigt's bounds, and they give the sound speeds and the Debye temperature. The hydrostatic bulk modulus is a single crystal's, in the limit of zero pressure. The minimum conductivity is Cahill's estimate of what vibrations alone would carry in the same solid fully disordered, at high temperature, and isn't the crystal's.", "An elastically stable crystal can still have unstable vibrations.", "The values leave out spin–orbit coupling.", "The remaining notes are on the crystal's structure and ground state.", "The gap in r²SCAN is typically 20 to 30% too narrow, by our tests."], "values": {"bulk_modulus_GPa": 167, "shear_modulus_GPa": 96.8, "young_modulus_GPa": 243, "poisson_ratio": 0.26, "elastically_stable": true, "elastic_constants_GPa": {"C11": 283, "C12": 99.2, "C13": 118, "C22": 305, "C23": 95.3, "C33": 290, "C44": 99.4, "C55": 105, "C66": 92.9, "C15": -2.1, "C25": -3.2, "C35": -5.1, "C46": 1.4}, "density_g_per_cm3": 7.48, "hydrostatic_bulk_modulus_GPa": 167, "bulk_modulus_bounds_GPa": [167, 167], "shear_modulus_bounds_GPa": [96.5, 97.2], "universal_anisotropy_index": 0.04, "bulk_over_shear_modulus": 1.72, "young_moduli_along_x_y_z_GPa": [222, 258, 229], "linear_compressibilities_along_x_y_z_per_TPa": [2.0, 2.01, 1.98], "longitudinal_sound_speed_km_per_s": 6.29, "transverse_sound_speed_km_per_s": 3.6, "mean_sound_speed_km_per_s": 4.0, "debye_temperature_K": 501, "minimum_lattice_thermal_conductivity_W_per_m_K": 1.3}, "structure": {"cell": {"a": 5.718, "b": 8.121, "c": 5.782, "beta": 90.16}, "sites": [["Sr", "1a", 0, 0, 0], ["Sr", "1a", 0.4846, 0, 0.507], ["Sr", "1b", 0.4981, 0.5, 0.4436], ["Ca", "1b", 0.9856, 0.5, 0.9306], ["Hf", "2c", 0.4928, 0.2525, 0.9738], ["Hf", "2c", 0.9938, 0.2519, 0.4712], ["O", "1a", 0.5635, 0, 0.9655], ["O", "1a", 0.9202, 0, 0.4485], ["O", "1b", 0.0655, 0.5, 0.5124], ["O", "1b", 0.3994, 0.5, 0.9856], ["O", "2c", 0.2092, 0.2093, 0.757], ["O", "2c", 0.2846, 0.2158, 0.2631], ["O", "2c", 0.7085, 0.2872, 0.6882], ["O", "2c", 0.7877, 0.3009, 0.1794]], "relaxed_in": "r²SCAN", "starting_structure": "a calculated one from the Materials Project"}, "ground_state": {"method": "r²SCAN", "program": "dft", "energy_above_hull_meV_per_atom": 8, "magnetic_order": "none"}, "run_times": {"this_property": ["r²SCAN relaxation in a fixed cell for the elastic constants, 4 runs (20 atoms, 72 k-points): from 10 s (1 step) to 60 s (5 steps) on 16 vCPUs (AMD EPYC), summing to 2.0 min.", "r²SCAN relaxation in a fixed cell for the elastic constants, 4 runs (20 atoms, 72 k-points): from 68 s to 4.7 min (both of those: 5 steps) on 4 vCPUs, summing to 9.9 min.", "r²SCAN relaxation in a fixed cell for the elastic constants (20 atoms, 72 k-points, 5 steps): 5 s on one H100 GPU.", "Together these used 72 vCPU-minutes and 5 s of an H100."]}}